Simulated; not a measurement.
{"formula": "Na3SbS4", "space_group": "I-43m", "property": "band gap under pressure", "method": {"name": "r²SCAN, from cells of slightly less and more volume with the shape and atoms relaxed, at 0 K", "program": "dft", "known_error": "In our tests of r²SCAN on nine mostly stiff crystals without moments, the gap's dE/d ln V was on average 1.0 eV from the measured one and its dE/dP 7 meV per GPa, though a soft crystal's error per GPa can be many times that."}, "notes": ["The slopes leave out spin–orbit coupling, which can change them.", "The remaining notes are on the crystal's structure and ground state.", "The gap in r²SCAN is typically 20 to 30% too narrow, by our tests."], "caution": "Some of these results are doubtful; see the notes after them.", "values": {"gap_slope_with_pressure_meV_per_GPa": -32.6, "gap_slope_with_log_volume_eV": 0.81, "least_direct_gap_slope_with_log_volume_eV": 0.81, "hydrostatic_bulk_modulus_GPa": 24.8}, "structure": {"cell": {"a": 7.177}, "sites": [["Na", "6b", 0, 0.5, 0.5], ["Sb", "2a", 0, 0, 0], ["S", "8c", 0.1887, 0.1887, 0.1887]], "relaxed_in": "r²SCAN", "starting_structure": "a calculated one from the Materials Project"}, "ground_state": {"method": "r²SCAN", "program": "dft", "energy_above_hull_meV_per_atom": 5, "band_gap_eV": 2.43, "band_gap_with_spin_orbit_eV": 2.42, "magnetic_order": "none"}, "notes_on_the_results": {"notes": ["With 2% less and more volume (steps of 0.02 in ln V), and the shape and atoms relaxed, the pressure changes by +0.52 and −0.47 GPa, which is a bulk modulus of 24.8 GPa.", "The r²SCAN gap changes by −15 meV when squeezed and by +17 meV when stretched, so dE/d ln V is 0.81 eV and dE/dP is −32.6 meV per GPa.", "The gap stays direct, so the least direct gap has nearly the same slope.", "In this method a strain lowers the structure's energy, so it is mechanically unstable, and these results are for it with its symmetry kept.", "A slope of under 1 eV in the volume is within the method's error, so even its sign is unsure.", "The remaining notes are on the crystal's structure and ground state.", "The crystal lies 5 meV per atom above another structure of this formula, a measured one (COD 4518779) in space group P-42_1c."]}, "run_times": {"this_property": ["r²SCAN relaxation in a fixed cell, 3 runs (8 atoms, 6×6×6 k-mesh): from 8 s (1 step) to 16 s (3 steps) on 4 vCPUs (AMD EPYC), summing to 38 s.", "r²SCAN single point with band energies, 3 runs (8 atoms, 4×4×4 k-mesh, bands at 22 k-points): 8 to 11 s each on 4 vCPUs (AMD EPYC), summing to 29 s.", "Together these used 4.5 vCPU-minutes."]}}